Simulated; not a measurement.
{"formula": "KTlAg2I4", "space_group": "I222", "property": "effective masses", "method": {"name": "r²SCAN+rVV10 without spin–orbit coupling or phonons, as the bare bands' conductivity masses, averaged over each edge's carriers at 300 K", "program": "The DFT code and BoltzTraP2 26.3.1", "known_error": "In our tests against HSE06 with spin–orbit coupling, r²SCAN's mean masses were 8% off for the electrons of 12 semiconductors and 13% off for the holes of nine, which were mostly too light."}, "notes": ["A carrier's mass is the harmonic mean over directions.", "The distance to the next band is the least at one k-point, among the states within 0.1 eV of the edge.", "Spin–orbit coupling on its heavy atoms can change the masses markedly.", "Coordinates of k are in the reciprocal axes of the conventional cell.", "The remaining notes are on the crystal's structure and ground state.", "r²SCAN+rVV10 puts Cu's and Ag's filled d levels too high, so such a compound's gap is typically 1 to 2 eV too narrow, and can close."], "values": {"electron_mass_mₑ": 1.8, "electron_masses_by_direction_mₑ": {"along c": 1.4, "along a": 1.9, "along b": 2.1}, "electron_density_of_states_mass_mₑ": 3.0, "effective_density_of_conduction_states_at_300_K_per_cm3": 1.3e+20, "conduction_bottom_at": "near k = (0.08, 0, 0)", "distance_to_the_next_conduction_band_eV": 1.19, "hole_mass_mₑ": 0.65, "hole_masses_by_direction_mₑ": {"along a": 0.48, "along b": 0.49, "along c": 2.1}, "hole_density_of_states_mass_mₑ": 0.81, "effective_density_of_valence_states_at_300_K_per_cm3": 1.8e+19, "valence_top_at": "zone-boundary point k = (0, 0, 1)", "distance_to_the_next_valence_band_eV": 0.46}, "structure": {"cell": {"a": 8.377, "b": 8.407, "c": 8.407}, "sites": [["K", "2a", 0, 0, 0], ["Tl", "2c", 0, 0, 0.5], ["Ag", "4j", 0, 0.5, 0.1736], ["I", "8k", 0.222, 0.2779, 0.2182]], "relaxed_in": "r²SCAN+rVV10", "starting_structure": "a calculated one from the Alexandria database"}, "ground_state": {"method": "r²SCAN+rVV10", "program": "dft", "energy_above_hull_meV_per_atom": 68, "magnetic_order": "none"}, "run_times": {"this_property": ["r²SCAN+rVV10 single point with band energies, 2 runs (8 atoms, 32 k-points): 15 s (bands at 1 k-point) and 26 s (bands at 38 k-points) on 4 vCPUs (Intel Xeon).", "r²SCAN+rVV10 single point with band energies, 4 runs (8 atoms, 32 k-points): from 12 s to 34 s (both of those: bands at 320 k-points) on 16 vCPUs, summing to 93 s.", "BoltzTraP2, band interpolation and Boltzmann transport (8 atoms, 2 bands, 423 irreducible k-points): 4 s on 4 vCPUs (AMD EPYC).", "Together these used 28 vCPU-minutes."]}}